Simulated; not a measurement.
{"property": "hyperfine couplings of a paramagnetic defect, as ESR and ENDOR would see them", "host": "α-Al₂O₃", "formula": "Al2O3", "defect": "Y on a site of Al next to Zn on a site of Al", "symbol": "Y_Al–Zn_Al", "charge": 1, "spin_S": "1", "method": "Every coupling is calculated by DFT, and not measured, in the plane-wave PAW program VASP 6.6.1 (a patched build), with the tensors as in Szász, Hornos, Marsman and Gali (Phys. Rev. B 88, 075202). Each is under its method's name: the screened hybrid HSE06; DD-PBE0, an unscreened hybrid with a share of 1/ε∞ = 0.322 of exact exchange (with ε∞ from r²SCAN in our DFT code); the meta-GGA r²SCAN; or the GGA PBEsol. With less exact exchange a trapped carrier tends to spread further. The cell has 190 sites, on r²SCAN's lattice from our DFT code, with the Γ point alone, a cutoff of 400 eV and the PAW files Al_GW, O, Y_sv and Zn_GW. The starting structure and the spin came from an earlier search over sites, shapes and spins, in r²SCAN and HSE06 in our DFT code. HSE06 relaxed it at that spin, aiming at forces under 0.05 eV/Å. Each method was then made self-consistent at that one structure and spin, from HSE06's orbitals. The contact term includes VASP's perturbative term for the core's polarisation at O, which VASP finds with a GGA's potential in every method. It leaves out the frozen core's polarisation at Al, Y and Zn. No zero-field splitting is given, since this method can't give one for spins on heavier atoms or on separate anions. The calculation is scalar-relativistic, with no spin–orbit coupling, and so has no g shift and no orbital term. It has no vibrations either. Nuclear spins, moments and abundances are from EasySpin's table, after Stone (IAEA INDC(NDS)-0658 and 0650). For Zn the quadrupole moment is from Stone's later table (INDC(NDS)-0833).", "lab_check": "For nuclei other than transition-metal guests' own, the method passed its check against 73 measured couplings of 45 centres: HSE06's median error in a coupling's size was 7%, with 65 within 30%. DD-PBE0's was 7%, r²SCAN's 10% and PBEsol's 19%. HSE06's median error in 16 measured quadrupole couplings' sizes was 8%, and 58 of 71 centres had the point group of their source's model. Signs weren't checked, and many of the measured values were read from abstracts or from others' tables. Another 8 measured centres have no finished calculation.", "known_error": "In tests in HSE06 on a few centres, the largest coupling of the atom with the most spin changed by up to 7% in a cell twice as large (5 centres, in SiC, AlN, Si₃N₄ and HfO₂), by up to 3% with a higher cutoff and finer grids (9 centres), and by under 1% when relaxed further (10). In the first two of those tests, weaker couplings changed by up to 11% and 6%. All of those were at the Γ point. For five more centres in smaller cells of InGaZnO₄, In₂O₃ and ZnO, three of them at a mean-value point, the higher cutoff and finer grids changed none by over 4%. In narrower gaps the spin reaches further, and the errors are larger: for Se⁺ in Si, in PBEsol, 512 sites on a mesh changed the nearest Si's coupling by about 20%, and a weaker one by over a factor of two. Each PAW file was tested on a few small radicals or free ions, against all-electron X2C in PySCF in the same functional, with the coupling's operator by our own code. Each isotope below has VASP's error in a for the worst test with s-like spin, and for the worst with pure p or d spin, whose a comes from polarisation alone, where there was such a test. Those errors are percentages of the all-electron HSE06 value, and a positive one lies on the side away from zero. With p or d spin, much of r²SCAN's and PBEsol's difference from HSE06 in a is this error in the core's treatment, so b and the atoms' spins compare the functionals more fairly. The field gradients weren't tested in that way. Quadrupole couplings of B, Zn, Ga, Ge and In may be somewhat off. Searching 61 defects again, with three times the random moves, found a lower state at 7 of their 183 stable charges (4%).", "definitions": "Couplings are for H = S·A·I, with the state's whole spin S, and include the sign of the isotope's magnetic moment. The isotropic part a is the contact term. The axial part b is half of the dipolar principal value of largest size, so an axial tensor has a + 2b along its axis and a − b across it. At g = 2, 28.0 MHz splits a line by 1 mT. Vzz is the electric field gradient's principal value of largest size, and η is |Vxx − Vyy|/|Vzz|. In the methods other than HSE06, b and Vzz are from the principal values whose axes lie nearest to HSE06's. An atom's spin is the net spin, in electrons, of all the space that is nearer to it than to any other atom, so a vacancy's is shared among its neighbours. The parts by angular momentum are those within its PAW sphere, which misses much of a diffuse orbital and can take in some of a neighbour's. Places are in Å from the defect's middle. They and the axes are in the Cartesian frame of the primitive cell below. A small v is a vacancy.", "notes": ["The quadrupole coupling of Al may be somewhat too small, through its PAW file."], "structure_in_HSE06": {"in_words": "One Zn lies 0.39 Å from a 6-fold site of Al, with 4 O at 1.87 to 2.05 Å. One Y lies 0.37 Å from a 6-fold site of Al, with 8 O at 2.07 to 3.03 Å. Those two atoms are 3.43 Å apart.", "atoms_as_element_x_y_z_spin": ["Zn 1.14 -0.66 1.10 0.02", "Y -1.14 0.66 -1.10 0.01", "O 2.96 -0.75 1.53 0.03", "O 0.17 -2.19 1.64 0.01", "O 0.36 1.02 1.51 0.01", "O 0.06 -1.01 -0.60 0.24", "O -3.15 0.64 -0.59 0.00", "O -0.34 2.50 -0.58 0.00", "O -1.98 -0.57 -2.83 0.00", "O 0.34 0.68 -2.84 0.02", "O -1.91 2.05 -2.81 0.00", "O 2.05 -1.99 -0.82 0.67", "O 1.93 0.80 -0.79 0.74"]}, "spin_on_all_atoms_by_element": {"HSE06": {"Al": -0.04, "O": 2.01, "Y": 0.01, "Zn": 0.02}, "DD-PBE0": {"Al": -0.04, "O": 2.02, "Y": 0.01, "Zn": 0.01}, "r²SCAN": {"Al": -0.04, "O": 1.99, "Y": 0.01, "Zn": 0.04}, "PBEsol": {"Al": -0.02, "O": 1.95, "Y": 0.01, "Zn": 0.06}}, "isotopes": {"⁶⁷Zn": {"I": "5/2", "γ/2π_MHz/T": 2.669, "Q_barn": 0.122, "natural_abundance_percent": 4.1, "tests_on_radicals": {"with s-like spin": {"all_electron_a_in_HSE06_MHz": 577, "VASP's_error_percent": {"HSE06": -2, "r²SCAN": -1, "PBEsol": 0}}, "VASP's_error_in_b_in_HSE06_percent": 3}}, "⁸⁹Y": {"I": "1/2", "γ/2π_MHz/T": -2.095, "natural_abundance_percent": 100.0, "tests_on_radicals": {"with pure d spin": "none", "with s-like spin": {"all_electron_a_in_HSE06_MHz": -782, "VASP's_error_percent": {"HSE06": 3, "r²SCAN": 4, "PBEsol": 3}}, "VASP's_error_in_b_in_HSE06_percent": 8}}, "¹⁷O": {"I": "5/2", "γ/2π_MHz/T": -5.774, "Q_barn": -0.0256, "natural_abundance_percent": 0.038, "tests_on_radicals": {"with s-like spin": {"all_electron_a_in_HSE06_MHz": -275, "VASP's_error_percent": {"HSE06": 3, "r²SCAN": 15, "PBEsol": 6}}, "with pure p spin": {"all_electron_a_in_HSE06_MHz": -58.8, "VASP's_error_percent": {"HSE06": 5, "r²SCAN": 69, "PBEsol": 19}}, "VASP's_error_in_b_in_HSE06_percent": 2}}, "²⁷Al": {"I": "5/2", "γ/2π_MHz/T": 11.103, "Q_barn": 0.1466, "natural_abundance_percent": 100.0, "tests_on_radicals": {"with s-like spin": {"all_electron_a_in_HSE06_MHz": 640, "VASP's_error_percent": {"HSE06": -1, "r²SCAN": -5, "PBEsol": 0}}, "with pure p spin": {"all_electron_a_in_HSE06_MHz": -118, "VASP's_error_percent": {"HSE06": 4, "r²SCAN": 11, "PBEsol": -4}}, "VASP's_error_in_b_in_HSE06_percent": 0}}}, "about_the_shells": "No symmetry was imposed on the runs. The approximate point group has those of the crystal's operations that keep the nearby atoms within 0.07 Å (0.2 Å in a flexible network, if its bonds match), and the main spins and their couplings within 15%, in HSE06 or on a mesh if one was run. Spins and tensors are averaged over it, since the supercell and its k-point often have less symmetry than the defect. Where they split like nuclei by more than that, the group found is too low. A shell is the nuclei of one element that lie about as far from the defect's middle and whose principal values match within about 5% of the largest, by symmetry or by chance. Its values are their mean, and its place, neighbours and axis are those of one of them. Only the defect's own atoms, those with the most spin and the most strongly coupled are given, and none that lies nearly as close to the defect's image in the next cell. The values are for one frozen structure, whose spin can be gathered on fewer atoms than ESR finds. A real centre that hops or tunnels between like distortions shows their average, and one on another of the host's sites may differ.", "approximate_point_group": "C1", "shells": [{"nucleus": "⁶⁷Zn", "count": 1, "role": "the defect's own", "place_Å": "1.14 -0.66 1.10", "from_the_nearest_atom_with_the_most_spin_Å": 2.51, "neighbours": "4 O at 1.87 to 2.05 Å", "spin_on_each_atom": {"HSE06": 0.017, "DD-PBE0": 0.011, "r²SCAN": 0.041, "PBEsol": 0.057}, "spin_in_its_sphere_in_HSE06": {"s": -0.006, "p": -0.009, "d": 0.031}, "isotropic_a_MHz": {"HSE06": -11.6, "DD-PBE0": -11.7, "r²SCAN": -12.4, "PBEsol": -8.35}, "axial_b_MHz": {"HSE06": -0.8, "DD-PBE0": -0.64, "r²SCAN": -1.64, "PBEsol": -2.15}, "principal_values_in_HSE06_MHz": [-13.2, -11.0, -10.5], "axis_of_b_in_HSE06": "-0.16 0.74 0.65", "quadrupole_coupling_eQVzz/h_MHz": {"HSE06": 28.6, "DD-PBE0": 29.0, "r²SCAN": 27.3, "PBEsol": 25.7}, "η_in_HSE06": 0.12}, {"nucleus": "⁸⁹Y", "count": 1, "role": "the defect's own", "place_Å": "-1.14 0.66 -1.10", "from_the_nearest_atom_with_the_most_spin_Å": 3.09, "neighbours": "8 O at 2.07 to 3.03 Å", "spin_on_each_atom": {"HSE06": 0.009, "DD-PBE0": 0.007, "r²SCAN": 0.01, "PBEsol": 0.012}, "spin_in_its_sphere_in_HSE06": {"s": 0.002, "p": 0.014, "d": 0.01, "f": 0.003}, "isotropic_a_MHz": {"HSE06": -5.57, "DD-PBE0": -5.38, "r²SCAN": -5.62, "PBEsol": -3.88}, "axial_b_MHz": {"HSE06": -1.58, "DD-PBE0": -1.39, "r²SCAN": -1.86, "PBEsol": -2.16}, "principal_values_in_HSE06_MHz": [-8.73, -4.02, -3.96], "axis_of_b_in_HSE06": "-0.43 0.87 -0.22"}, {"nucleus": "¹⁷O", "count": 1, "role": "the one with the most spin in HSE06", "place_Å": "1.93 0.80 -0.79", "neighbours": "3 Al at 1.89 to 2.11 Å", "spin_on_each_atom": {"HSE06": 0.737, "DD-PBE0": 0.784, "r²SCAN": 0.626, "PBEsol": 0.518}, "spin_in_its_sphere_in_HSE06": {"s": 0.012, "p": 0.61}, "isotropic_a_MHz": {"HSE06": -24.9, "DD-PBE0": -28.2, "r²SCAN": -41.3, "PBEsol": -12.1}, "core's_part_of_a_in_HSE06_MHz": 48.6, "axial_b_MHz": {"HSE06": -57.6, "DD-PBE0": -60.9, "r²SCAN": -49.6, "PBEsol": -40.1}, "principal_values_in_HSE06_MHz": [-140, 32.8, 32.4], "axis_of_b_in_HSE06": "0.06 -0.59 0.80", "quadrupole_coupling_eQVzz/h_MHz": {"HSE06": -12.2, "DD-PBE0": -13.2, "r²SCAN": -9.96, "PBEsol": -7.53}, "η_in_HSE06": 0.26}, {"nucleus": "¹⁷O", "count": 1, "place_Å": "2.05 -1.99 -0.82", "from_the_nearest_atom_with_the_most_spin_Å": 2.79, "neighbours": "3 Al at 1.89 to 1.96 Å", "spin_on_each_atom": {"HSE06": 0.674, "DD-PBE0": 0.712, "r²SCAN": 0.604, "PBEsol": 0.527}, "spin_in_its_sphere_in_HSE06": {"s": 0.012, "p": 0.571}, "isotropic_a_MHz": {"HSE06": -26.8, "DD-PBE0": -29.9, "r²SCAN": -43.1, "PBEsol": -15.1}, "core's_part_of_a_in_HSE06_MHz": 46.1, "axial_b_MHz": {"HSE06": -54.0, "DD-PBE0": -56.9, "r²SCAN": -48.7, "PBEsol": -41.2}, "principal_values_in_HSE06_MHz": [-135, 28.1, 26.3], "axis_of_b_in_HSE06": "0.73 -0.38 -0.57", "quadrupole_coupling_eQVzz/h_MHz": {"HSE06": -10.7, "DD-PBE0": -11.5, "r²SCAN": -9.15, "PBEsol": -7.31}, "η_in_HSE06": 0.21}, {"nucleus": "¹⁷O", "count": 1, "place_Å": "0.06 -1.01 -0.60", "from_the_nearest_atom_with_the_most_spin_Å": 2.61, "neighbours": "2 Al at 1.89 to 1.91 Å, 1 Zn at 2.05 Å and 1 Y at 2.12 Å", "spin_on_each_atom": {"HSE06": 0.237, "DD-PBE0": 0.221, "r²SCAN": 0.252, "PBEsol": 0.263}, "spin_in_its_sphere_in_HSE06": {"s": 0.009, "p": 0.208}, "isotropic_a_MHz": {"HSE06": -31.3, "DD-PBE0": -32.6, "r²SCAN": -35.2, "PBEsol": -24.9}, "core's_part_of_a_in_HSE06_MHz": 16.8, "axial_b_MHz": {"HSE06": -18.3, "DD-PBE0": -17.4, "r²SCAN": -18.3, "PBEsol": -17.2}, "principal_values_in_HSE06_MHz": [-68.0, -15.0, -11.0], "axis_of_b_in_HSE06": "0.87 -0.45 0.18", "quadrupole_coupling_eQVzz/h_MHz": {"HSE06": -3.55, "DD-PBE0": -3.44, "r²SCAN": -3.38, "PBEsol": -3.08}, "η_in_HSE06": 0.93}, {"nucleus": "¹⁷O", "count": 1, "place_Å": "2.81 1.99 -2.74", "from_the_nearest_atom_with_the_most_spin_Å": 2.45, "neighbours": "4 Al at 1.88 to 2.04 Å", "spin_on_each_atom": {"HSE06": 0.147, "DD-PBE0": 0.127, "r²SCAN": 0.16, "PBEsol": 0.164}, "spin_in_its_sphere_in_HSE06": {"s": 0.004, "p": 0.131}, "isotropic_a_MHz": {"HSE06": -11.1, "DD-PBE0": -11.8, "r²SCAN": -13.6, "PBEsol": -6.6}, "core's_part_of_a_in_HSE06_MHz": 10.7, "axial_b_MHz": {"HSE06": -12.9, "DD-PBE0": -11.3, "r²SCAN": -13.6, "PBEsol": -13.3}, "principal_values_in_HSE06_MHz": [-36.8, 1.85, 1.75], "axis_of_b_in_HSE06": "-0.44 -0.44 0.78", "quadrupole_coupling_eQVzz/h_MHz": {"HSE06": -1.13, "DD-PBE0": -1.06, "r²SCAN": -1.16, "PBEsol": -1.17}, "η_in_HSE06": 0.73}, {"nucleus": "¹⁷O", "count": 1, "place_Å": "2.63 -3.40 -2.79", "from_the_nearest_atom_with_the_most_spin_Å": 4.7, "neighbours": "4 Al at 1.86 to 2.00 Å", "spin_on_each_atom": {"HSE06": 0.067, "DD-PBE0": 0.059, "r²SCAN": 0.084, "PBEsol": 0.095}, "spin_in_its_sphere_in_HSE06": {"s": 0.002, "p": 0.06}, "isotropic_a_MHz": {"HSE06": -5.43, "DD-PBE0": -5.79, "r²SCAN": -7.08, "PBEsol": -3.58}, "core's_part_of_a_in_HSE06_MHz": 4.94, "axial_b_MHz": {"HSE06": -6.08, "DD-PBE0": -5.5, "r²SCAN": -7.32, "PBEsol": -7.82}, "principal_values_in_HSE06_MHz": [-17.6, 0.67, 0.64], "axis_of_b_in_HSE06": "-0.17 0.62 0.77", "quadrupole_coupling_eQVzz/h_MHz": {"HSE06": 1.54, "DD-PBE0": 1.66, "r²SCAN": 1.22, "PBEsol": 1.09}, "η_in_HSE06": 0.83}, {"nucleus": "²⁷Al", "count": 1, "place_Å": "3.68 0.75 -1.50", "from_the_nearest_atom_with_the_most_spin_Å": 1.89, "neighbours": "6 O at 1.83 to 2.01 Å", "spin_on_each_atom": {"HSE06": -0.008, "DD-PBE0": -0.009, "r²SCAN": -0.007, "PBEsol": -0.004}, "spin_in_its_sphere_in_HSE06": {"s": -0.003, "p": -0.005, "d": -0.001}, "isotropic_a_MHz": {"HSE06": -12.7, "DD-PBE0": -13.1, "r²SCAN": -11.1, "PBEsol": -9.16}, "axial_b_MHz": {"HSE06": 0.59, "DD-PBE0": 0.63, "r²SCAN": 0.46, "PBEsol": 0.38}, "principal_values_in_HSE06_MHz": [-13.6, -13.0, -11.5], "axis_of_b_in_HSE06": "0.85 0.29 -0.44", "quadrupole_coupling_eQVzz/h_MHz": {"HSE06": -2.81, "DD-PBE0": -2.96, "r²SCAN": -2.53, "PBEsol": -2.54}, "η_in_HSE06": 0.27}], "agreement_between_methods": {"about": "Each is against HSE06. The overlap is 1 − Σ|s − s′|/Σ(|s| + |s′|) over all atoms, and is 1 where their spins are the same. The counts and the mean are over the shells above that have a principal value of 5 MHz or more in HSE06, and the mean is of the changes' sizes, in the principal value whose axis lies nearest to that of HSE06's largest.", "DD-PBE0": {"overlap_of_the_atoms'_spins": 0.96, "shells_with_the_same_sign_of_a": "8 of 8", "same_strongest_shell": true, "mean_change_in_the_largest_principal_value_percent": 5}, "r²SCAN": {"overlap_of_the_atoms'_spins": 0.91, "shells_with_the_same_sign_of_a": "8 of 8", "same_strongest_shell": false, "mean_change_in_the_largest_principal_value_percent": 11}, "PBEsol": {"overlap_of_the_atoms'_spins": 0.82, "shells_with_the_same_sign_of_a": "8 of 8", "same_strongest_shell": false, "mean_change_in_the_largest_principal_value_percent": 17}}, "host_crystal": {"space_group": "R-3c", "primitive_cell_Å": ["-4.7596 0.0000 0.0000", "2.3798 -4.1219 0.0000", "-2.3798 1.3740 4.3321"], "supercell_matrix": [[-2, -3, -1], [0, 2, -1], [3, 0, -1]], "nearest_image_Å": 12.7}, "run_times": ["a rough start in PBEsol or PBEsol+U, an HSE06 relaxation, and the couplings in HSE06 and then in the three other methods, in VASP (190 atoms): 4,282 s on 16 vCPUs (Intel Xeon)."]}